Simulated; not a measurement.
{"title": "A matched pair for the selective deposition of Mo: MoO₂Br₂, with Hacac as the inhibitor, on TiN(100) and on Al₂O₃", "precursor": "MoO₂Br₂ [dibromodioxomolybdenum]", "inhibitor": "Hacac [acetylacetone (enol)]", "co-reactant": "H₂ [hydrogen]", "series": ["Selective deposition: each precursor, after Hacac [acetylacetone (enol)], on two surfaces. The first is bare TiN(100), and the second is amorphous Al₂O₃ with 7.2 OH per nm²", "Selective deposition: MoO₂Br₂ [dibromodioxomolybdenum], after each inhibitor, on two surfaces. The first is bare TiN(100), and the second is amorphous Al₂O₃ with 7.2 OH per nm²"], "method": "Plane-wave PAW DFT, on periodic slabs. Learned potentials quenched any glass and proposed the poses and paths, and r²SCAN+rVV10 refined the lowest, so it gives the structures, bond lengths and charges. The other functionals' energies are single points on those structures, with hybrids only where the slab has a gap. A lower pose or path may exist, and only a few sorts of first reaction were searched. On a layer those were up to three sorts at what is left of the surface, and one attack on the inhibitor.", "known_errors": "Such calculations failed our test of whether they predict a measured selectivity. A kinetic rule, which we fixed beforehand, turned their energies into a call of growth on one surface, on the other, or with no selectivity. It was right for 22 of 50 published cases (44%), where always saying “no selectivity” is right for 25. Of the 25 selective cases it got 6 and had 3 backwards, and it called 9 of the other 25 selective. Where all the functionals agreed it was right for 19 of 38. On 24 further cases it got 11, as does that same guess. This tests the slabs, the energies and that rule together, and says nothing of any one energy's accuracy. The simpler comparisons of rates that are given here weren't tested themselves, and neither they nor the methods' agreement should be read as a forecast of whether or where a film grows. Each surface is one small, ideal patch, which is taken to stay as it is. A rate is that of the most reactive site that was found, however scarce, so a face with few such sites can seem as reactive as one with many. Steps, grain boundaries, dirt, later reactions, the precursor's decomposition in the gas and the growth of nuclei are left out, so a ratio of first steps' rates isn't a film's selectivity. This method's transition states missed our check against measurements: r²SCAN+rVV10 put 18 of 19, mostly of small molecules on silicon and metals, lower against the gas than experiments do, and was off by 0.38 eV on average (76% of their mean size, or 3.7 decades in a rate at 250 °C), and rev-vdW-DF2 by 0.30 eV (59%). A second check judged r²SCAN+rVV10's mean errors by pass marks that we fixed beforehand. Its measurements are mostly of small molecules, and its desorptions mostly of weakly bound ones, near 200 K. The 55 free-energy barriers to desorption from metals were 22% off, mostly too high, which passes, but is no better than guessing one value for all (rev-vdW-DF2 was 30% off, mostly too low, and misses). Without Au and Ag r²SCAN+rVV10's error is 32%, which would miss. The 31 on bare oxides and graphite were 18% off, which passes (rev-vdW-DF2 was 29% off, and misses). The 20 prefactors of desorption were 1.5 decades off, mostly too high, which only just passes, but is no better than guessing one value for all. The 16 free-energy barriers to a first reaction on metals were 26% off, mostly too low, which misses (rev-vdW-DF2 was 26% off, mostly too low, and misses). The 14 free-energy barriers to a layer's decomposition on metals were 51% off, mostly too high, which misses, and is no better than guessing one value for all (rev-vdW-DF2 was 50% off, and misses). The worst was four times too high, in a perfect layer that left its fragments no free site, and 3 more layers gave no value. The 10 chances that a precursor reacts at a collision were 4.2 decades off, too high in 8, which misses, and is no better than guessing one value for all (rev-vdW-DF2 was 4.0 decades off, too high in 8, and misses). About half of those references are our estimates from the dose that saturates a face, whereas the calculation is for its best site. The 12 chances that H₂ or CH₄ reacts at a collision with a metal were 1.6 decades off, too high in 12, which passes (rev-vdW-DF2 was 1.0 decades off, too high in 10, and passes). The 43 full layers' densities were 27% off, which misses. On metals the outcome was right for 42 of 43 molecules that react on heating, and 18 of 27 that leave whole, which misses. Another 5 of its slowest cases hadn't ended. No rate was checked for a precursor of Mo, Ru or Hf, on a native oxide, or for any precursor on a layer. The Al₂O₃ slab isn't in its lowest form. The values here count from the slab as it was prepared, unless they say otherwise.", "definitions": "Energies are electronic ones, in eV, with no zero-point term. A binding energy, a top and a reaction energy count from the surface and the molecule apart, and are negative where they lie lower. A reaction's top is its highest saddle, or what stands in for one, and its products may lie higher still. Its barrier is that top above the whole molecule's bound state, as it's given. No barrier was searched between that state and the gas or a path's start, so the desorption barrier is taken as the binding's size. A reaction's values are those of the site where its path was followed, and its product may lie lower at another. A table of the fastest reaction's rates takes each method's own fastest at each temperature. But on a layer each reaction's way in from the gas was followed too, and gives the top where it's the harder step. A layer's loss counts from the intact layer, with any co-reactant apart. It's that of one of the better-held molecules, so a weaker one may go sooner, and the last ones later. A method that has no value for it is given r²SCAN+rVV10's in the fates. Those and the uptakes are a freshly dosed layer's, before any co-reactant. A star marks what is bound to the surface, and ·H a molecule or ligand that has taken up a hydrogen.", "rates": {"about": "Rates are by transition-state theory, from each named method's energies on r²SCAN+rVV10's structures, with a value for each temperature. The spread is the range of the methods' logarithms. rev-vdW-DF2 and optB88-vdW are close kin, so their agreement shows little. Gases are ideal, with their translation, rigid rotation, symmetry number and spin. Calculated vibrations are r²SCAN+rVV10's harmonic ones, of the whole molecule and of the surface's light atoms that it engages. A small imaginary one counts as real, and any under 50 cm⁻¹ is raised to that. Vibrations from the clean face are r²SCAN+rVV10's harmonic ones for the same sort of state without the inhibitor, so they leave out any entropy that crowding takes. Estimated vibrations come from a rule of ours, which turns a gas's rigid motions into soft vibrations and is fitted to calculated ones, so their prefactors are only typical ones. On 919 calculated states, most of them outside that fit, it misses the free energy's thermal part by 12% on average (about 13-fold in a rate at 280 °C), and by far more with bulky ligands, so it's shifted to match a like calculated state where there is one. Every site is taken to cover 0.2 nm², to match the calculated one, to ignore its neighbours and to trap each molecule that strikes it while it's empty. Desorption follows from that by detailed balance. “At once” marks a constant over kT/h, about 10¹³ s⁻¹, where this theory fails and no spread is given. A reaction's rate is how fast an unreacted site is converted for good, if that were its only reaction. A product can fall back until its by-product leaves, or until a further step uses it up, which is assumed to take a second. Only the time that a site spends unreacted is counted, so a rate can exceed that step's. A layer's group that leaves as a molecule counts as lost only once it's in the gas. An H atom that splits off an arriving molecule on a metal is assumed not to return. The rate includes the wait for a molecule, so it can't exceed the collisions, and methods that all reach that limit may still differ on the barrier. Tunnelling, other conformers and a weakly bound molecule's free gliding are left out, so the spread isn't the whole error. These are single steps on an ideal face, and not rates of growth.", "celsius": [250, 400, 550], "pressures_Pa": {"inhibitor": 100, "co-reactant": 100}}, "surfaces": {"TiN(100)": {"is": "bare TiN(100)", "work_function_eV": {"r²SCAN+rVV10": 2.79}}, "Al₂O₃": {"is": "amorphous Al₂O₃ with 7.2 OH per nm²", "note": "This is one patch of 1.1 nm² of one glass, whose sites differ from each other and from other patches'.", "slab's_band_edges_from_the_vacuum_eV": {"r²SCAN+rVV10": {"highest_filled": -6.72, "lowest_empty": -2.14}, "HSE06-D3(BJ)": {"highest_filled": -7.6, "lowest_empty": -1.92}}}}, "precursor_on_the_clean_surfaces": {"TiN(100)": {"cell": "1.16 nm², 104 atoms before the gas, 3×3 k-points and 540 eV", "whole_molecule": {"held_by": "2 bonds between its O and the face's Ti, 1 bond between its Mo and the face's N and 2 bonds between its Br and the face's Ti", "shortest_distances_Å": {"its O to the face's Ti": 1.9, "its Mo to the face's N": 2.03, "its Br to the face's Ti": 2.62}, "its_most_stretched_bond": "Mo–Br, by 12%", "bader_charge_of_the_bound_molecule_e": -1.55, "binding_energy_eV": {"r²SCAN+rVV10": -4.87, "rev-vdW-DF2": -4.15, "optB88-vdW": -4.35, "spread": "0.72 eV (15%)"}, "vibrations": "calculated", "desorption": {"log10_prefactor_per_second_at_400_C": 18.5, "log10_rate_constant_per_second": {"r²SCAN+rVV10": [-27.2, -17.0, -10.6], "rev-vdW-DF2": [-20.3, -11.6, -6.2], "optB88-vdW": [-22.2, -13.1, -7.4], "spread": [6.9, 4.4]}}}, "fastest_reaction_by_r²SCAN+rVV10_at_400_C": {"equation": "MoO₂Br₂ → MoO₂Br* + Br*", "doubts": ["Some of these results are doubtful; see the notes after them."], "sort": "scission of its Mo–Br bond", "lengths_at_its_top_Å": {"Mo–Br, parting": 4.06}, "bader_charge_of_the_gas's_atoms_at_its_end_e": -1.63, "reaction_energy_eV": {"r²SCAN+rVV10": -4.33, "rev-vdW-DF2": -3.59, "optB88-vdW": -3.83, "spread": "0.74 eV (17%)"}, "vibrations": "calculated", "log10_prefactor_per_second_at_400_C": 12.6, "notes_on_the_results": {"doubts": ["By r²SCAN+rVV10 at 400 °C its product mostly falls back, so its rate rests on the assumed further step, and would be higher if that is quicker."]}}}, "Al₂O₃": {"cell": "1.11 nm², 111 atoms before the gas, 1×1 k-points and 540 eV", "doubts": ["Some of these results are doubtful; see the notes after them."], "whole_molecule": {"held_by": "1 bond between its Mo and the face's O and 2 hydrogen bonds between its Br and the face's H", "shortest_distances_Å": {"its Mo to the face's O": 2.11, "its Br to the face's H": 2.46}, "its_most_stretched_bond": "Mo–Br, by 6%", "bader_charge_of_the_bound_molecule_e": -0.18, "binding_energy_eV": {"r²SCAN+rVV10": -1.74, "rev-vdW-DF2": -1.42, "optB88-vdW": -1.64, "HSE06-D3(BJ)": -1.93, "ωB97M-V": -1.8, "spread": "0.51 eV (29%)"}, "vibrations": "calculated", "desorption": {"log10_prefactor_per_second_at_400_C": 18.1, "log10_rate_constant_per_second": {"r²SCAN+rVV10": [3.0, 6.4, 8.5], "rev-vdW-DF2": [6.0, 8.8, 10.4], "optB88-vdW": [7.1, 9.1], "HSE06-D3(BJ)": [1.1, 4.9, 7.3], "ωB97M-V": [2.4, 5.9, 8.1]}}}, "fastest_reaction_by_r²SCAN+rVV10_at_400_C": {"equation": "O–H* + MoO₂Br₂ → O–MoO₂Br* + HBr", "sort": "exchange of its Br with the face's O–H", "lengths_at_its_top_Å": {"O–H, parting": 1.2, "H–Br, forming": 1.72, "Mo–O, forming": 1.9}, "reaction_energy_with_the_by_product_in_the_gas_eV": {"r²SCAN+rVV10": -0.97, "rev-vdW-DF2": -0.8, "optB88-vdW": -0.93, "HSE06-D3(BJ)": -1.08, "ωB97M-V": -1.01, "spread": "0.28 eV (29%)"}, "desorption_barrier_of_the_by_product_eV": {"r²SCAN+rVV10": 0.5, "rev-vdW-DF2": 0.45, "optB88-vdW": 0.53, "HSE06-D3(BJ)": 0.56, "ωB97M-V": 0.48, "spread": "0.11 eV (22%)"}, "vibrations": "calculated", "log10_prefactor_per_second_at_400_C": 13.4}, "other_reactions": [{"equation": "O–H* + MoO₂Br₂ → O–MoOBr₂(OH)*", "r²SCAN+rVV10": {"reaction_energy_eV": -1.03}, "notes_on_the_results": {"doubts": ["At 400 °C its product mostly falls back."]}}, {"equation": "MoO₂Br₂ → MoO₂Br* + Br*", "doubts": ["Some of these results are doubtful; see the notes after them."], "r²SCAN+rVV10": {"reaction_energy_eV": -1.58}, "notes_on_the_results": {"doubts": ["At 400 °C its product mostly falls back.", "Its reaction energy is that of a lower form of the product, to which no way was calculated."]}}], "notes_on_the_results": {"doubts": ["One of the face's protons moved to, or well towards, another atom under the bound molecule. The binding includes that, and no barrier to it was searched for.", "D3's coefficients for Mo switch near these structures, by a step of about 0.10 eV for each such atom, so HSE06-D3(BJ)'s values are less sure."]}}}, "inhibitor_on_the_clean_surfaces": {"TiN(100)": {"cell": "1.16 nm², 104 atoms before the gas, 3×3 k-points and 540 eV", "whole_molecule": {"held_by": "2 bonds between its O and the face's Ti and 1 bond between its C and the face's Ti", "shortest_distances_Å": {"its O to the face's Ti": 1.99, "its C to the face's Ti": 2.27}, "its_most_stretched_bond": "C–O, by 14%", "bader_charge_of_the_bound_molecule_e": -1.17, "binding_energy_eV": {"r²SCAN+rVV10": -2.19, "rev-vdW-DF2": -1.7, "optB88-vdW": -1.95, "spread": "0.49 eV (22%)"}, "vibrations": "calculated", "desorption": {"log10_prefactor_per_second_at_400_C": 19.6, "log10_rate_constant_per_second": {"r²SCAN+rVV10": [-0.6, 4.0, 6.8], "rev-vdW-DF2": [4.1, 7.6, 9.7], "optB88-vdW": [1.8, 5.8, 8.3], "spread": [4.7, 3.6, 2.9]}}}, "fastest_reaction_by_r²SCAN+rVV10_at_400_C": {"equation": "Hacac → acac* + H*, by O–H scission, with the H going to the face's N", "doubts": ["Some of these results are doubtful; see the notes after them."], "sort": "scission of its O–H bond at the face's N", "lengths_at_its_top_Å": {"O–H, parting": 1.14, "H–N, forming": 1.37}, "bader_charge_of_the_gas's_atoms_at_its_end_e": -0.5, "vibrations": "calculated", "log10_prefactor_per_second_at_400_C": 14.4, "notes_on_the_results": {"doubts": ["By r²SCAN+rVV10 at 400 °C its H could return within a second, so its rate holds only if that H is carried off."]}}, "other_reactions": [{"equation": "Hacac → C₅H₇O₂* + H*, by C–H scission, with the H going to the face's N", "notes_on_the_results": {"doubts": ["At 400 °C its product mostly falls back."]}}]}, "Al₂O₃": {"cell": "1.11 nm², 111 atoms before the gas, 1×1 k-points and 540 eV", "whole_molecule": {"held_by": "1 bond between its O and the face's Al and 1 hydrogen bond between its O and the face's H", "shortest_distances_Å": {"its O to the face's Al": 1.96, "its O to the face's H": 1.96}, "bader_charge_of_the_bound_molecule_e": -0.01, "binding_energy_eV": {"r²SCAN+rVV10": -1.44, "rev-vdW-DF2": -1.28, "optB88-vdW": -1.52, "HSE06-D3(BJ)": -1.39, "ωB97M-V": -1.5, "spread": "0.24 eV (17%)"}, "vibrations": "calculated", "desorption": {"log10_prefactor_per_second_at_400_C": 18.6, "log10_rate_constant_per_second": {"r²SCAN+rVV10": [6.1, 8.9, 10.7], "rev-vdW-DF2": [7.7, 10.1, 11.7], "optB88-vdW": [8.3, 10.2], "HSE06-D3(BJ)": [6.6, 9.3, 11.0], "ωB97M-V": [5.6, 8.5, 10.3]}}}, "fastest_reaction_by_r²SCAN+rVV10_at_400_C": {"equation": "OH* + Hacac → acac* + H₂O", "sort": "condensation of its O–H with the face's O–H group", "lengths_at_its_top_Å": {"O–H, parting": 1.65, "H–O, forming": 0.99, "Al–O, forming": 2.44}, "reaction_energy_with_the_by_product_in_the_gas_eV": {"rev-vdW-DF2": -0.13, "optB88-vdW": -0.3, "HSE06-D3(BJ)": -0.29, "ωB97M-V": -0.36}, "the_same_with_the_product_settled_to_a_lower_form_which_the_rates_do_not_use_eV": {"r²SCAN+rVV10": -0.67, "rev-vdW-DF2": -0.56, "optB88-vdW": -0.74, "HSE06-D3(BJ)": -0.71, "ωB97M-V": -0.78, "spread": "0.22 eV (33%)"}, "desorption_barrier_of_the_by_product_eV": {"r²SCAN+rVV10": 0.91, "rev-vdW-DF2": 0.77, "optB88-vdW": 0.84, "HSE06-D3(BJ)": 0.76, "ωB97M-V": 0.88, "spread": "0.15 eV (16%)"}, "vibrations": "calculated", "log10_prefactor_per_second_at_400_C": 13.1}, "other_reactions": [{"equation": "Hacac → acac* + H*, by O–H scission", "doubts": ["Some of these results are doubtful; see the notes after them."], "notes_on_the_results": {"doubts": ["At 400 °C its product mostly falls back.", "Another proposed path, which might be lower, came to nothing in DFT.", "Its reaction energy is that of a lower form of the product, to which no way was calculated."]}}]}}, "inhibitor_layers": {"TiN(100)": {"form": "a layer of C₅H₇O₂ from Hacac, held by O–Ti bonds (Hacac → C₅H₇O₂* + ½ H₂)", "doubts": ["Some of these results are doubtful; see the notes after them."], "molecules_in_the_cell": 6, "molecules_per_nm2": 3.4, "height_Å": 5.0, "bonds_to_the_face": {"O–Ti": {"for_each_molecule": 2.0, "mean_Å": 1.98}}, "share_of_the_face_hidden_from_above": 0.95, "widest_opening_from_above_Å": 0.7, "widest_opening_with_one_missing_Å": 2.2, "energy_of_adding_the_first_eV": {"r²SCAN+rVV10": -2.22, "rev-vdW-DF2": -1.87, "optB88-vdW": -2.12, "spread": "0.35 eV (16%)"}, "loss_by_H₂": {"equation": "C₅H₇O₂* + H₂ → Hacac + H*", "reaction_energy_with_the_by_product_in_the_gas_eV": {"r²SCAN+rVV10": 2.23, "rev-vdW-DF2": 1.91, "optB88-vdW": 2.25, "spread": "0.34 eV (15%)"}, "vibrations": "calculated", "log10_rate_per_molecule_per_second": {"r²SCAN+rVV10": [-11.6, -6.8, -4.0], "rev-vdW-DF2": [-9.2, -6.4, -4.7], "optB88-vdW": [-11.8, -7.1, -4.7], "spread": [2.6, 0.7, 0.7]}}, "notes_on_the_results": {"doubts": ["The program warned of the cell with 3 molecules (density in vacuum).", "The program warned of the cell with 4 molecules (density in vacuum).", "The program warned of the cell with 5 molecules (density in vacuum).", "The program warned of the cell with 7 molecules (density in vacuum).", "The program warned of the layer with a hole (density in vacuum)."]}}, "Al₂O₃": {"form": "a layer of C₅H₇O₂ from Hacac, held by O–Al bonds, in place of some of the face's OH (Hacac + OH* → C₅H₇O₂* + H₂O)", "molecules_in_the_cell": 4, "molecules_per_nm2": 3.6, "height_Å": 4.0, "bonds_to_the_face": {"O–Al": {"for_each_molecule": 2.0, "mean_Å": 1.92}}, "hydrogen_bonds": {"the face's O–H to its O": {"for_each_molecule": 0.5, "mean_Å": 2.01}}, "share_of_the_face_hidden_from_above": 0.92, "widest_opening_from_above_Å": 2.2, "widest_opening_with_one_missing_Å": 2.4, "face's_protons_left_in_the_cell": {"O–H": 4}, "energy_of_adding_the_first_eV": {"r²SCAN+rVV10": -0.67, "rev-vdW-DF2": -0.56, "optB88-vdW": -0.74, "HSE06-D3(BJ)": -0.71, "ωB97M-V": -0.78, "spread": "0.22 eV (33%)"}, "loss_by_heat": {"equation": "C₅H₇O₂* + H* → Hacac", "doubts": ["Some of these results are doubtful; see the notes after them."], "reaction_energy_with_the_by_product_in_the_gas_eV": {"r²SCAN+rVV10": 1.17, "rev-vdW-DF2": 1.03, "optB88-vdW": 1.34, "HSE06-D3(BJ)": 0.94, "ωB97M-V": 1.32, "spread": "0.40 eV (34%)"}, "vibrations": "calculated", "log10_rate_per_molecule_per_second": {"r²SCAN+rVV10": [3.4, 5.6, 7.0], "rev-vdW-DF2": [2.9, 5.2, 6.7], "optB88-vdW": [2.8, 5.2, 6.7], "HSE06-D3(BJ)": [4.0, 6.1, 7.4], "ωB97M-V": [2.9, 5.2, 6.7], "spread": [1.2, 0.9, 0.7]}, "notes_on_the_results": {"doubts": ["The layer is crowded, in that its weakest molecule gains 0.7 eV less than a lone one in r²SCAN+rVV10. Any one molecule's loss can relieve that, so a fast loss may only thin the layer."]}}, "loss_by_H₂": {"equation": "C₅H₇O₂* + H₂ → Hacac + H*", "doubts": ["Some of these results are doubtful; see the notes after them."], "reaction_energy_with_the_by_product_in_the_gas_eV": {"r²SCAN+rVV10": 2.18, "rev-vdW-DF2": 1.85, "optB88-vdW": 2.22, "HSE06-D3(BJ)": 1.83, "ωB97M-V": 2.35, "spread": "0.52 eV (24%)"}, "vibrations": "calculated", "log10_rate_per_molecule_per_second": {"r²SCAN+rVV10": [-13.4, -9.6, -7.2], "rev-vdW-DF2": [-13.2, -9.5, -7.1], "optB88-vdW": [-13.5, -9.7, -7.3], "HSE06-D3(BJ)": [-12.9, -9.2, -6.9], "ωB97M-V": [-13.3, -9.5, -7.1], "spread": [0.6, 0.5, 0.4]}, "notes_on_the_results": {"doubts": ["The layer is crowded, in that its weakest molecule gains 0.7 eV less than a lone one in r²SCAN+rVV10. Any one molecule's loss can relieve that, so a fast loss may only thin the layer."]}}}}, "precursor_on_a_full_layer": {"TiN(100)": {"cell": "1.78 nm², with 244 atoms in the slab and its layer, 2×2 k-points and a cutoff of 540 eV", "doubts": ["Some of these results are doubtful; see the notes after them."], "not_searched": ["The products of an attack at the O that anchors the inhibitor, with a ligand going to the face's Ti didn't keep their bonds as DFT relaxed them."], "whole_molecule": {"held_by": "the charge that it has traded with the surface, with no bond or hydrogen bond, going by distances", "shortest_distances_Å": {"its O to an inhibitor's H": 2.27}, "height_of_its_Mo_above_the_undisturbed_layer's_highest_heavy_atom_Å": 2.8, "bader_charge_of_the_bound_molecule_e": -0.69, "binding_energy_eV": {"r²SCAN+rVV10": -1.16, "rev-vdW-DF2": -0.92, "optB88-vdW": -1.11, "spread": "0.24 eV (21%)"}, "vibrations": "estimated", "desorption": {"log10_prefactor_per_second_at_400_C": 17.0, "log10_rate_constant_per_second": {"r²SCAN+rVV10": [7.2, 9.4, 10.7], "rev-vdW-DF2": [9.5, 11.2, 12.2], "optB88-vdW": [7.6, 9.7, 11.0], "spread": [2.3, 1.8, 1.5]}}}, "notes_on_the_results": {"doubts": ["The bound precursor is partly or wholly an ion, with no bond to the face or the layer. Such ions repel, so this binding holds only for about one to a cell, and doesn't show that they would fill the sites. No hybrid checked that transfer of charge, which semilocal functionals tend to overstate."]}}}, "precursor_on_a_layer_with_one_molecule_missing": {"TiN(100)": {"cell": "1.78 nm², with 230 atoms in the slab and its layer, 2×2 k-points and a cutoff of 540 eV", "doubts": ["Some of these results are doubtful; see the notes after them."], "not_searched": ["No further reaction was searched, since in the learned potential the precursor reacts freely with the face itself."], "whole_molecule": {"held_by": "the charge that it has traded with the surface, with no bond or hydrogen bond, going by distances", "shortest_distances_Å": {"its Mo to an inhibitor's H": 2.98}, "height_of_its_Mo_above_the_undisturbed_layer's_highest_heavy_atom_Å": 1.6, "bader_charge_of_the_bound_molecule_e": -0.73, "binding_energy_eV": {"r²SCAN+rVV10": -1.18, "rev-vdW-DF2": -0.87, "optB88-vdW": -1.12, "spread": "0.31 eV (26%)"}, "vibrations": "estimated", "desorption": {"log10_prefactor_per_second_at_400_C": 17.0, "log10_rate_constant_per_second": {"r²SCAN+rVV10": [7.0, 9.3, 10.6], "rev-vdW-DF2": [9.9, 11.5, 12.5], "optB88-vdW": [7.6, 9.7, 11.0], "spread": [2.9, 2.2, 1.9]}}}, "notes_on_the_results": {"doubts": ["The bound precursor is partly or wholly an ion, with no bond to the face or the layer. Such ions repel, so this binding holds only for about one to a cell, and doesn't show that they would fill the sites. No hybrid checked that transfer of charge, which semilocal functionals tend to overstate."]}}, "Al₂O₃": {"note": "These take the layer as given, though r²SCAN+rVV10 doesn't show it to stay at 250 or 400 or 550 °C.", "cell": "1.11 nm², with 147 atoms in the slab and its layer, 1×1 k-points and a cutoff of 540 eV", "not_searched": ["The clean face's reaction O–H* + MoO₂Br₂ → O–MoOBr₂(OH)* wasn't searched here.", "The products of an attack at the O that anchors the inhibitor, with a ligand going to the face's Al didn't keep their bonds as DFT relaxed them."], "whole_molecule": {"held_by": "bonding of its Mo to the face's O and hydrogen bonding of its Br to the face's H", "shortest_distances_Å": {"its Br to the face's H": 2.43, "its Mo to the face's O": 2.06}, "height_of_its_Mo_above_the_undisturbed_layer's_highest_heavy_atom_Å": -1.9, "bader_charge_of_the_bound_molecule_e": -0.2, "binding_energy_eV": {"r²SCAN+rVV10": -1.1, "rev-vdW-DF2": -0.8, "optB88-vdW": -1.07, "HSE06-D3(BJ)": -1.25, "ωB97M-V": -1.25, "spread": "0.45 eV (41%)"}, "vibrations": "estimated", "desorption": {"log10_prefactor_per_second_at_400_C": 17.9, "log10_rate_constant_per_second": {"r²SCAN+rVV10": [7.6, 11.4], "rev-vdW-DF2": [10.6, 12.3, "at once"], "optB88-vdW": [7.9, 10.2, 11.6], "HSE06-D3(BJ)": [6.3, 8.9, 10.5], "ωB97M-V": [6.2, 8.9, 10.5]}}}, "fastest_reaction_by_r²SCAN+rVV10_at_400_C": {"equation": "O–H* + MoO₂Br₂ → O–MoO₂Br* + HBr", "doubts": ["Some of these results are doubtful; see the notes after them."], "sort": "exchange of its Br with the face's O–H", "lengths_at_its_top_Å": {"O–H, parting": 1.07, "H–Br, forming": 1.83, "Mo–O, forming": 1.9}, "reaction_energy_with_the_by_product_in_the_gas_eV": {"r²SCAN+rVV10": -0.72, "rev-vdW-DF2": -0.57, "optB88-vdW": -0.77, "HSE06-D3(BJ)": -0.83, "ωB97M-V": -0.84, "spread": "0.27 eV (38%)"}, "desorption_barrier_of_the_by_product_eV": "The products lie under 0.1 eV higher apart than where the path ended, which may be a strained state.", "vibrations": "from the clean face and estimated", "log10_prefactor_per_second_at_400_C": 13.2, "notes_on_the_results": {"doubts": ["Its saddle is so flat that the precursor's and the reacting atoms' vibrations show no unstable mode, so it may be only a shoulder."]}}}}, "comparison": {"about": "These are calculated steps on ideal slabs, and no forecast of whether or where a film grows, even where the methods agree. A rule that we built on such steps called 22 of 50 published cases of selective deposition rightly (44%), where always saying “no selectivity” gets 25. What follows comes from the same states as the rates above. The precursor's uptake is how often an empty site gains it for at least a second. Where the bound molecule stays that long, every collision is assumed to count, less any that a calculated saddle before that state turns back. Otherwise it's the collisions times the chance of its likeliest reaction that leaves its central atom there. It has a range where a product can fall back or carry that atom off, or where the whole molecule, if it ignored its neighbours, would fill most sites but leaves within a second, as the further step that uses that state up takes a second or no time. Where r²SCAN+rVV10 has a by-product leave within that second, its calculated exit is the further step, and gives no range. By our own criterion the inhibitor stays where a lone molecule takes the layer's form within 100 s at 100 Pa, and then can't return to the gas within a second. A form that loses an H to a metal, or an acidic one to a bare metallic nitride's N or a metal's adsorbed O (whose hop to the metal is assumed), stays instead unless it's over 0.2 eV uphill in free energy, with that H adsorbed or gone as H₂ at 0.1 Pa, and always where we lack the H's energy. The layer is then taken to be complete, unless heat removes one of its molecules, or takes one over the top of a scission on a metal (other than a β hydrogen's), within a second, which may only thin it, and the precursor then has no rate. Nor has it where a form that wouldn't last crosses such a top, or loses one of two fragments other than H, sooner than it returns to the gas. Otherwise, where no form stays the surface is taken to be clean, though a few molecules may still break there, and where only another form does, whose layer wasn't calculated, the precursor has no rate. A layer is full by our own cut-off on what a further molecule gains, and a missing molecule's site is as it was before the inhibitor came. Further bonds, cross-links and reactions of a molecule's leftover ligands are left out, and only a few sorts of loss were searched. A form that has given off a by-product is assumed not to return, though on a hydroxylated oxide it might, by taking a neighbouring OH's proton.", "the_inhibitor's_fate": {"TiN(100)": {"note": "These leave out its decomposition, which has no calculated rate.", "r²SCAN+rVV10": ["stays unless it decomposes", "stays unless it decomposes", "stays unless it decomposes"], "rev-vdW-DF2": ["stays unless it decomposes", "stays unless it decomposes", "stays unless it decomposes"], "optB88-vdW": ["stays unless it decomposes", "stays unless it decomposes", "stays unless it decomposes"]}, "Al₂O₃": {"r²SCAN+rVV10": ["thins or decomposes", "thins or decomposes", "thins or decomposes"], "rev-vdW-DF2": ["thins or decomposes", "thins or decomposes", "thins or decomposes"], "optB88-vdW": ["thins or decomposes", "thins or decomposes", "thins or decomposes"], "HSE06-D3(BJ)": ["thins or decomposes", "thins or decomposes", "thins or decomposes"], "ωB97M-V": ["thins or decomposes", "thins or decomposes", "thins or decomposes"]}}, "log10_of_the_precursor's_uptake_on_TiN(100)_over_that_on_Al₂O₃": {"without the inhibitor": {"r²SCAN+rVV10": [0.0, 0.0, 0.0], "rev-vdW-DF2": [0.0, 0.1, 0.5], "optB88-vdW": [0.0, 0.0, 0.1], "spread": [0.0, 0.1, 0.5]}}, "at_400_C": {"the inhibitor": "By r²SCAN+rVV10, on TiN(100) the inhibitor stays unless it decomposes, and on Al₂O₃ it thins or decomposes. On TiN(100) the layer's form lasts only if the H that it loses is carried off. On TiN(100) no rate is given for the layer's loss by heat. On Al₂O₃ heat removes a better-held molecule of the layer in about 10^-6 s (C₅H₇O₂* + H* → Hacac, +1.2 eV). What that leaves can differ from the calculated gap.", "without the inhibitor": "By r²SCAN+rVV10, on TiN(100) the precursor binds by 4.9 eV and stays, and is assumed to be taken up at every collision, which is an upper limit, as any barrier on its way in is left out. On Al₂O₃ the precursor is taken up by reacting (O–H* + MoO₂Br₂ → O–MoO₂Br* + HBr), at about 10^4 s⁻¹. Its calculated uptake is within tenfold on the two by all 3 methods. It's over 1 s⁻¹ on both by all 3 methods."}}, "run_times": {"about": "Measured hours of all the calculations that this pair draws on, most of which other records share. A card is a GPU.", "programs": ["dft", "dft", "PET-MAD-S 1.6.0", "dft-python", "simple-dftd3 1.7"], "r²SCAN+rVV10": {"core_hours": 1740.02}, "rev-vdW-DF2": {"core_hours": 138.64}, "optB88-vdW": {"core_hours": 156.74}, "HSE06-D3(BJ)": {"core_hours": 58.91, "card_hours": 0.13}, "ωB97M-V": {"core_hours": 47.37, "card_hours": 0.18}, "searches, and other runs": {"core_hours": 742.57, "card_hours": 0.33}}}